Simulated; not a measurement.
{"formula": "Mg3Fe4V6O24", "space_group": "P-1", "property": "electronic permittivity and Born charges", "method": {"name": "HSE06 perturbation theory, with the ions held, on the structure from r²SCAN+U (U = 2.5 eV on Fe and 1 eV on V), in its magnetic order", "program": "dft", "known_error": "In our tests of HSE06 on 15 magnetic insulators, beside four in which it gave no value or didn't finish, the electronic permittivity was typically 6% from the measured one, and no crystal's mean error was much over 10%, except in two compounds of Eu, whose values were 20 and 51% too high."}, "notes": ["The indices and the reflectance, at normal incidence, hold well below the gap and above the vibrations, and the polarisability is by Clausius and Mossotti's relation. A single permittivity is a mean over directions, and the single index and the reflectance follow from the mean electronic permittivity. The principal indices are listed lowest first, and the birefringence is their spread.", "Tensors have x along a and y in the plane of a and b, and a Born tensor is that of the atom at its site's listed position, with a row for each direction of the field. An element's sites are numbered in the structure's order.", "The remaining notes are on the crystal's structure and ground state.", "In our tests on oxides, the gap in r²SCAN with a U missed measured ones by 0.5 eV on average, and was about as often too wide as too narrow.", "r²SCAN+U can choose the wrong magnetic order, or give one to a crystal that really has none."], "caution": "Some of these results are doubtful; see the notes after them.", "values": {"electronic_permittivity": 4.16, "refractive_index": 2.04, "principal_refractive_indices": [1.996, 2.049, 2.071], "birefringence": 0.075, "reflectance_below_the_gap": 0.117, "electronic_polarisability_Å3_per_formula_unit": 56.5, "electronic_permittivity_tensor": [[4.25, 0.01, -0.05], [0.01, 4.06, -0.11], [-0.05, -0.11, 4.17]], "born_charges_e": [{"site": "Mg1", "mean": 2.62, "tensor": [[2.34, 0.07, -0.11], [-0.16, 2.84, 0.57], [-0.56, -0.32, 2.7]]}, {"site": "Mg2", "mean": 2.39, "tensor": [[2.64, 0.02, 0.08], [-0.08, 2.51, 0.03], [-0.03, -0.01, 2.02]]}, {"site": "Fe1", "mean": 4.63, "tensor": [[5.01, -0.19, -0.15], [0.08, 4.3, 0.42], [-0.24, 0.01, 4.59]]}, {"site": "Fe2", "mean": 4.42, "tensor": [[4.39, 0.25, -0.09], [0.18, 4.09, -1.03], [0.12, 0.11, 4.78]]}, {"site": "V1", "mean": 4.35, "tensor": [[4.84, -0.26, -0.03], [-0.51, 3.72, -0.37], [-0.06, -0.26, 4.47]]}, {"site": "V2", "mean": 4.39, "tensor": [[3.89, 0.13, -0.09], [0.12, 4.77, 0.48], [0.5, 0.13, 4.49]]}, {"site": "V3", "mean": 4.32, "tensor": [[4.83, -0.03, 0.1], [0.15, 4.2, -0.44], [-0.31, -0.8, 3.94]]}, {"site": "O1", "mean": -2.26, "tensor": [[-2.26, 0.78, -0.81], [0.82, -1.93, 1.0], [-1.22, 1.17, -2.59]]}, {"site": "O2", "mean": -2.41, "tensor": [[-1.03, 0.31, 0.6], [-0.12, -2.05, 0.62], [0.58, 0.33, -4.17]]}, {"site": "O3", "mean": -1.58, "tensor": [[-1.05, 0.71, 0.39], [0.74, -2.41, -0.87], [0.52, -0.91, -1.29]]}, {"site": "O4", "mean": -2.15, "tensor": [[-3.7, -1.18, 0.35], [-0.72, -1.67, 0], [0.4, 0.08, -1.08]]}, {"site": "O5", "mean": -2.07, "tensor": [[-0.88, 0.22, 0.14], [0.44, -3.68, -1.97], [0.17, -1.47, -1.65]]}, {"site": "O6", "mean": -2.12, "tensor": [[-1.17, -0.19, 0.67], [-0.2, -1.4, -0.23], [0.81, -0.29, -3.8]]}, {"site": "O7", "mean": -2.19, "tensor": [[-4.33, 0.17, 1.37], [-0.32, -0.79, 0.06], [1.46, -0.04, -1.44]]}, {"site": "O8", "mean": -1.74, "tensor": [[-1.08, -0.14, -0.25], [-0.15, -2.41, -1.17], [-0.21, -0.72, -1.73]]}, {"site": "O9", "mean": -2.55, "tensor": [[-3.71, 0.98, -1.05], [0.82, -1.82, 0.98], [-1.04, 0.83, -2.12]]}, {"site": "O10", "mean": -2.32, "tensor": [[-3.72, 0.23, -1.54], [0.62, -1.12, 0.42], [-1.15, 0.42, -2.11]]}, {"site": "O11", "mean": -2.3, "tensor": [[-0.92, -0.57, 0.41], [-0.37, -3.44, 2.15], [0.25, 2.11, -2.56]]}, {"site": "O12", "mean": -2.11, "tensor": [[-2.95, -1.25, -0.04], [-1.42, -2.28, -0.35], [-0.25, -0.55, -1.11]]}]}, "structure": {"cell": {"a": 6.657, "b": 8.053, "c": 9.738, "alpha": 105.12, "beta": 106.13, "gamma": 101.99}, "sites": [["Mg", "1a", 0, 0, 0], ["Mg", "2i", 0.2784, 0.7967, 0.2902], ["Fe", "2i", 0.0495, 0.7133, 0.5168], ["Fe", "2i", 0.3804, 0.4552, 0.1107], ["V", "2i", 0.0997, 0.5916, 0.8322], ["V", "2i", 0.225, 0.1559, 0.7739], ["V", "2i", 0.3953, 0.2271, 0.3707], ["O", "2i", 0.0123, 0.2142, 0.6666], ["O", "2i", 0.0692, 0.5518, 0.6421], ["O", "2i", 0.1194, 0.8017, 0.9141], ["O", "2i", 0.1313, 0.5357, 0.1527], ["O", "2i", 0.1866, 0.9384, 0.6922], ["O", "2i", 0.219, 0.1997, 0.9583], ["O", "2i", 0.2325, 0.2796, 0.4689], ["O", "2i", 0.2584, 0.0184, 0.2349], ["O", "2i", 0.332, 0.5361, 0.9225], ["O", "2i", 0.3589, 0.7692, 0.4995], ["O", "2i", 0.4425, 0.3753, 0.2789], ["O", "2i", 0.473, 0.2684, 0.7719]], "relaxed_in": "r²SCAN+U (U = 2.5 eV on Fe and 1 eV on V)", "starting_structure": "a calculated one from the Materials Project"}, "ground_state": {"method": "r²SCAN+U", "program": "dft", "energy_above_hull_meV_per_atom": 2, "magnetic_order": "antiferromagnetic"}, "notes_on_the_results": {"notes": ["The structure's stability wasn't tested in HSE06. In r²SCAN+U a vibration at Γ is imaginary, at 60i cm⁻¹."]}, "run_times": {"this_property": ["HSE06 single point (37 atoms, 12 k-points, spin-polarised): 1.7 min on 16 vCPUs (AMD EPYC).", "HSE06 DFPT permittivity and Born charges with their ground state (37 atoms, 12 k-points, further k-points of its own for the field's response, spin-polarised): 13 min on 32 vCPUs (AMD EPYC).", "Together these used 7.3 vCPU-hours."]}}